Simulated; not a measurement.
{"formula": "NbNi4As2", "space_group": "P4_2/mnm", "property": "optical response and colour of a metal", "method": {"name": "r²SCAN", "program": "dft", "known_error": "In our tests on 21 metals, its reflectance near 633 nm missed the measured one by 4 percentage points in the median, but by 19 to 28 in copper, TiN and AuAl₂, and in an earlier test by 38 in VN."}, "notes": ["The spectrum is that of independent particles, without local fields or spin–orbit coupling. The free electrons' damping isn't calculated, but taken as 0.1 eV. The transitions between bands are smeared by 0.1 eV, and their lifetimes, which would smooth peaks and dips, are left out.", "A reflectance is a flat surface's at normal incidence, and the colour is that of its mirror reflection in daylight. They and ε are means over polarisations. The film is free-standing and has that mean ε, and the sunlight is AM1.5G. The sphere is far smaller than the wavelength, and a value for a range is a mean over photon energy.", "The lowest plasmon is taken as the first energy at which ε₁ rises through zero with an ε₂ under 2, or under 5 if that zero is sharp. The strongest peak of energy loss can lie far higher. Over 8 eV ε₁ often grazes zero, so the plasmon can be many eV wide, and another zero could have counted. Its energy hasn't been tested against measurement."], "values": {"unscreened_plasma_energy_of_free_electrons_eV": 2.53, "least_unscreened_plasma_energy_over_polarisations_eV": 2.35, "polarisation_of_plasmon_and_onset": "along c", "lowest_plasmon_eV": 20.01, "interband_onset_eV": null, "reflectance_percent": {"450 nm": 47, "550 nm": 50, "633 nm": 51, "650 nm": 52}, "permittivity_at_633_nm": {"ε1": 1.8, "ε2": 20}, "interband_ε2": {"0.5 eV": 95, "0.75 eV": 56, "1 eV": 38, "1.25 eV": 25, "1.5 eV": 22, "2 eV": 19, "3 eV": 14, "5 eV": 7.8}, "colour_CIELAB": {"L*": 76, "a*": 0, "b*": 3, "C*": 3}, "sunlight_absorbed_by_an_opaque_piece_percent": 44, "daylight_through_a_10_nm_film_percent": 25, "width_of_hyperbolic_range_eV": 0.0, "absorption_of_a_small_sphere_in_water_um2_per_um3": {"400 to 700 nm": 15, "700 to 1350 nm": 5.6}, "mean_interband_ε2_from_800_to_2500_nm": 43}, "structure": {"cell": {"a": 6.95, "c": 3.678}, "sites": [["Nb", "2a", 0, 0, 0], ["Ni", "8i", 0.1598, 0.5879, 0], ["As", "4f", 0.2826, 0.2826, 0]], "relaxed_in": "r²SCAN", "starting_structure": "a calculated one, made by putting other elements into a structure from the Materials Project or the Crystallography Open Database and relaxing it with the learned potential PET-OMat"}, "ground_state": {"method": "r²SCAN", "program": "dft", "energy_above_hull_meV_per_atom": 24, "magnetic_order": "none"}, "notes_on_the_results": {"notes": ["The free electrons' plasma energy is 2.53 eV (2.4 across c and 2.8 along c). The plasmon is given for light polarised along c, where the crystal conducts best. That polarisation's ε₁ first rises through zero at 0.41 eV, but with an ε₂ of 97 that is too damped to count as a plasmon. The lowest zero that is sharp, or has little loss, is the plasmon at 20.01 eV.", "For light polarised along c, the ε₂ of the transitions between bands is already over 1 at 0.3 eV, the lowest energy that is looked at, so no onset is given. A clear window, in which it stays under 1 just above the plasmon, is looked for only where the plasmon lies under 5 eV.", "At 633 nm, depending on the polarisation, it reflects 49% across c and 57% along c, a contrast of 8 points.", "The absorption of a small sphere of it in water has no strong, clear peak between 0.5 and 5 eV, but rises to 54 μm² per μm³ by 5 eV. The sphere's plasmon needs ε₁ near −3.5 and a small ε₂.", "From 5.18 eV to 5.79 eV, ε₁ is negative for one polarisation and positive for another, and that is the widest of several such stretches. But to count as hyperbolic it has to be larger in size than ε₂ in both, and no such range is 0.05 eV wide. Within that stretch it comes nearest at 5.64 eV, where ε is 0.84 + 8.1i across c and −0.59 + 6.6i along c."]}, "run_times": {"this_property": ["r²SCAN single point with independent-particle optics (14 atoms, 350 k-points, 175-point k-mesh for the optics, 223 bands, k·p interpolation between the k-points): 83 s on 4 vCPUs (AMD EPYC)."]}}